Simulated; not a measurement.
{"material": "amorphous Si₇₂La₂₈ oxide", "family": "silicate glasses and oxynitrides", "design": {"base": "Si", "second": "La", "second_percent": 28, "third": null, "third_percent": 0, "fourth": null, "fourth_percent": 0, "nitrogen": 0}, "nominal_atomic_percent": {"La": 9.79, "O": 65.03, "Si": 25.17}, "method": "One cell of this glass, which learned potentials quenched from the melt and DFT then relaxed. One cell's values scatter about the glass's. Springs kept the hot anions from pairing. So fast a quench leaves more disorder than a real glass has, and the composition may really crystallise or unmix. VASP then calculated the cells in r²SCAN+rVV10 at one k-point, without spin. A cell counts as relaxed if no force is over 0.15 eV/Å. A learned potential proposes how the ions follow a strain or a field, and directions in which it slides are pinned. That can leave one cell's modulus a fifth too high. The moduli are Voigt's averages, an upper bound. Neighbours are counted within 1.32 times the cation's usual distance to its three nearest anions, and their means are over the cations. The mean bond length averages each kind of bond's median. The formation energy is from the elements' crystals and molecules, whose runs had their own cutoff and k-meshes, with no correction. The electrons' responses are plain r²SCAN's. The spectrum is of independent electrons on a finer mesh, with the empty bands raised by HSE06's shift. Tauc's line is fitted where α is 30,000 to 200,000 per cm, and no gap is given where it ends well below the cells' lowest transitions. The index is at 633 nm, from ε∞ in a finite field, with that spectrum's dispersion.", "check_against_measurements": {"summary": "Against measurements on dense films and bulk glasses of oxides and oxynitrides, this method's mean error, and its root-mean-square error in a change, were: density 1% low and 5% (45 cases); Young's modulus 18% low and 21% (29 cases); index 1% high and 3% (34 cases); dielectric constant κ 3% low and 37% (76 cases); Tauc gap 13% low and 23% (31 cases, and 1 with no value). Over amorphous materials of all sorts, they were 1% high and 2% for 50 bond lengths, and 1% high and 13% for 53 coordination numbers. No formation energy or thermal conductivity was compared.", "properties": {"density": {"bar": "met", "least_change_taken_as_resolved": "12%"}, "Young's modulus": {"bar": "missed, with an error in a change of 21% (23% among films), against a bar of 11% and 64% for predicting no change", "least_change_taken_as_resolved": "26%"}, "refractive index": {"bar": "missed, with an error in a change of 4.1% among films, against a bar of 3.5% and 19% for predicting no change", "least_change_taken_as_resolved": "7%"}, "dielectric constant κ": {"bar": "missed, with an error in a change of 37% (45% among films), against a bar of 15% and 90% for predicting no change", "least_change_taken_as_resolved": "57%"}, "Tauc gap": {"bar": "missed, with an error in a change of 23%, against a bar of 9% and 39% for predicting no change", "least_change_taken_as_resolved": "26%"}, "mean bond length": {"bar": "missed, with an error in a change of 2.7% among films, against a bar of 2% and 22% for predicting no change", "least_change_taken_as_resolved": "4%"}, "mean coordination number": {"bar": "missed, with an error in a change of 13% (15% among films), against a bar of 10% and 69% for predicting no change", "least_change_taken_as_resolved": "17%"}}}, "atoms_in_the_cell": {"La": 10, "O": 65, "Si": 25}, "density_g_per_cm3": 3.603, "youngs_modulus_gpa": 60.553, "mean_coordination": 4.743, "mean_bond_length_angstrom": 1.957, "formation_energy_ev_per_atom": -3.212, "static_dielectric_constant": 8.947, "refractive_index": 1.661, "tauc_gap_ev": 6.79, "bulk_modulus_gpa": 40.299, "shear_modulus_gpa": 24.23, "electronic_dielectric_constant": 2.721, "hse06_gap_between_levels_at_gamma_ev": 6.24, "failures": [], "structure_from_the_learned_potential": {"cubic_cell_side_angstrom": 11.331, "positions_angstrom": {"La": [[2.81, 1.772, 10.45], [7.304, 0.044, 5.665], [1.619, 5.558, 8.406], [9.365, 5.05, 8.597], [0.697, 8.706, 3.705], [0.796, 11.169, 6.613], [3.572, 0.584, 2.924], [10.569, 5.151, 1.641], [6.328, 10.339, 11.0], [8.544, 3.715, 4.815]], "O": [[4.423, 10.519, 7.168], [9.796, 3.447, 6.792], [3.125, 9.036, 0.141], [2.435, 0.661, 8.289], [4.328, 7.694, 2.129], [6.42, 3.616, 0.765], [11.058, 6.897, 7.835], [11.313, 8.671, 10.622], [9.672, 7.806, 5.821], [9.098, 7.801, 0.301], [0.353, 2.881, 8.464], [0.809, 6.608, 4.522], [7.437, 9.511, 1.459], [1.823, 1.14, 1.372], [3.213, 3.936, 9.242], [5.124, 10.917, 4.652], [1.875, 4.29, 3.935], [9.18, 8.402, 3.326], [3.086, 6.795, 7.358], [2.631, 10.928, 5.165], [10.304, 0.627, 8.677], [4.102, 3.314, 4.703], [7.646, 6.669, 4.69], [0.573, 1.935, 5.896], [8.684, 11.015, 3.224], [0.136, 1.501, 10.841], [11.104, 10.901, 4.262], [4.975, 3.651, 7.284], [7.504, 9.23, 5.23], [6.468, 2.264, 5.528], [0.685, 8.852, 6.142], [8.406, 4.308, 2.443], [8.397, 6.954, 9.239], [4.385, 5.974, 0.175], [5.535, 5.36, 9.247], [0.651, 7.125, 1.349], [10.617, 4.538, 4.046], [4.457, 7.813, 9.567], [7.799, 5.287, 6.888], [4.377, 11.233, 9.802], [0.47, 3.422, 1.175], [6.882, 1.103, 11.303], [7.908, 10.945, 7.97], [6.33, 5.925, 1.971], [9.259, 1.526, 4.688], [11.198, 5.856, 10.512], [2.58, 9.65, 2.666], [4.759, 10.368, 1.569], [5.598, 6.936, 6.49], [9.447, 3.027, 9.85], [3.673, 5.986, 4.967], [4.45, 1.889, 0.784], [3.962, 5.031, 2.574], [10.586, 1.324, 2.256], [6.5, 7.376, 10.903], [2.619, 9.492, 8.857], [10.235, 9.55, 7.799], [8.208, 5.439, 0.145], [5.394, 2.753, 9.82], [10.092, 9.847, 1.381], [0.779, 4.509, 6.325], [3.836, 8.588, 5.459], [6.112, 4.746, 5.093], [9.091, 10.08, 10.193], [1.978, 7.211, 10.163]], "Si": [[5.841, 2.297, 0.04], [4.742, 6.178, 1.757], [4.019, 10.209, 5.588], [10.777, 8.197, 6.945], [4.788, 3.938, 8.879], [10.025, 0.584, 3.622], [5.227, 6.577, 10.26], [3.718, 9.135, 1.658], [7.314, 4.77, 1.389], [8.726, 9.665, 2.335], [9.302, 10.621, 8.628], [3.426, 4.686, 4.059], [0.37, 1.827, 1.177], [9.923, 9.159, 11.254], [0.018, 3.08, 6.799], [0.579, 7.198, 11.074], [4.013, 7.11, 6.102], [8.061, 6.924, 10.765], [3.029, 8.441, 9.995], [8.463, 8.071, 4.79], [6.776, 6.013, 5.911], [0.654, 5.047, 4.717], [10.609, 2.029, 9.518], [3.537, 10.833, 8.496], [5.393, 3.412, 5.726]]}}, "structure_relaxed_by_dft": {"cubic_cell_side_angstrom": 11.301, "positions_angstrom": {"La": [[2.795, 1.798, 10.434], [7.245, 0.03, 5.682], [1.588, 5.512, 8.425], [9.275, 5.016, 8.599], [0.713, 8.699, 3.689], [0.784, 11.121, 6.617], [3.598, 0.61, 2.893], [10.578, 5.176, 1.683], [6.333, 10.305, 10.943], [8.496, 3.703, 4.805]], "O": [[4.401, 10.514, 7.126], [9.762, 3.464, 6.787], [3.17, 9.025, 0.119], [2.423, 0.692, 8.277], [4.321, 7.675, 2.132], [6.418, 3.61, 0.76], [11.022, 6.837, 7.816], [0.024, 8.682, 10.587], [9.645, 7.774, 5.814], [9.131, 7.777, 0.309], [0.338, 2.902, 8.468], [0.73, 6.564, 4.428], [7.44, 9.445, 1.416], [1.818, 1.155, 1.377], [3.227, 3.936, 9.269], [5.096, 10.872, 4.616], [1.852, 4.262, 3.893], [9.156, 8.36, 3.313], [3.058, 6.757, 7.369], [2.594, 10.902, 5.131], [10.291, 0.623, 8.638], [4.065, 3.284, 4.68], [7.633, 6.622, 4.681], [0.544, 1.914, 5.899], [8.628, 10.981, 3.205], [0.109, 1.474, 10.826], [11.024, 10.845, 4.292], [4.924, 3.647, 7.262], [7.48, 9.192, 5.22], [6.427, 2.251, 5.525], [0.702, 8.8, 6.135], [8.407, 4.318, 2.435], [8.405, 6.993, 9.206], [4.392, 5.968, 0.155], [5.559, 5.351, 9.211], [0.668, 7.152, 1.355], [10.574, 4.449, 4.056], [4.478, 7.81, 9.504], [7.721, 5.249, 6.892], [4.392, 11.226, 9.766], [0.45, 3.42, 1.149], [6.9, 1.091, 11.274], [7.889, 10.899, 7.957], [6.333, 5.924, 1.958], [9.189, 1.503, 4.71], [11.18, 5.851, 10.5], [2.581, 9.646, 2.632], [4.788, 10.345, 1.565], [5.558, 6.931, 6.462], [9.377, 2.992, 9.827], [3.615, 5.957, 4.963], [4.458, 1.889, 0.767], [3.96, 5.013, 2.556], [10.554, 1.32, 2.286], [6.505, 7.387, 10.875], [2.616, 9.487, 8.822], [10.22, 9.507, 7.788], [8.196, 5.436, 0.115], [5.437, 2.745, 9.768], [10.092, 9.832, 1.399], [0.796, 4.494, 6.307], [3.778, 8.556, 5.438], [6.059, 4.735, 5.068], [9.09, 10.068, 10.178], [2.0, 7.193, 10.141]], "Si": [[5.859, 2.288, 0.023], [4.744, 6.167, 1.741], [3.978, 10.176, 5.553], [10.756, 8.149, 6.934], [4.794, 3.934, 8.861], [9.965, 0.573, 3.636], [5.241, 6.579, 10.215], [3.736, 9.122, 1.647], [7.316, 4.769, 1.371], [8.704, 9.625, 2.325], [9.292, 10.583, 8.609], [3.402, 4.667, 4.033], [0.352, 1.822, 1.189], [9.934, 9.153, 11.236], [0.013, 3.079, 6.793], [0.599, 7.198, 11.046], [3.963, 7.082, 6.099], [8.069, 6.937, 10.737], [3.045, 8.424, 9.944], [8.443, 8.033, 4.78], [6.729, 5.996, 5.896], [0.636, 5.005, 4.699], [10.568, 2.02, 9.503], [3.532, 10.833, 8.47], [5.348, 3.4, 5.71]]}}, "run_times": ["melt and quench on the learned potential PET-MAD-S 1.6 (with VASP's single points, to correct its pressure), 6 runs (100 to 103 atoms): 3,291 to 8,904 s each on 4 vCPUs (AMD EPYC, Intel Xeon).", "r²SCAN+rVV10 relaxation in VASP, 6 runs (100 to 103 atoms): 484 to 1,153 s each on 16 vCPUs (AMD EPYC, Intel Xeon).", "r²SCAN response to a field in VASP, 4 runs (100 to 103 atoms): 1,217 to 2,822 s each on 16 vCPUs (AMD EPYC, Intel Xeon).", "r²SCAN+rVV10 force constants in VASP, 4 runs (100 to 103 atoms): 872 to 1,051 s each on 16 vCPUs (AMD EPYC).", "r²SCAN+rVV10 elastic constants in VASP, 6 runs (100 to 103 atoms): 887 to 1,798 s each on 16 vCPUs (AMD EPYC, Intel Xeon).", "HSE06 levels in VASP, 4 runs (100 to 103 atoms): 203 to 337 s each on 16 vCPUs (AMD EPYC, Intel Xeon).", "r²SCAN optical spectrum in VASP, 4 runs (100 to 103 atoms): 664 to 954 s each on 16 vCPUs (AMD EPYC, Intel Xeon).", "r²SCAN response to a field in VASP (again, by damped steps, as the Born charges had missed their sum rule), 3 runs (100 to 103 atoms): 1,877 to 2,993 s each on 16 vCPUs (AMD EPYC)."]}